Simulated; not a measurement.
{"formula": "Rh2CrGa", "space_group": "P4/mmm", "property": "optical response and colour of a metal", "method": {"name": "r²SCAN", "program": "dft", "known_error": "In our tests on 21 metals, its reflectance near 633 nm missed the measured one by 4 percentage points in the median, but by 19 to 28 in copper, TiN and AuAl₂, and in an earlier test by 38 in VN."}, "notes": ["The spectrum is that of independent particles, without local fields or spin–orbit coupling. The free electrons' damping isn't calculated, but taken as 0.1 eV. The transitions between bands are smeared by 0.1 eV, and their lifetimes, which would smooth peaks and dips, are left out.", "A reflectance is a flat surface's at normal incidence, and the colour is that of its mirror reflection in daylight. They and ε are means over polarisations. The film is free-standing and has that mean ε, and the sunlight is AM1.5G. The sphere is far smaller than the wavelength, and a value for a range is a mean over photon energy.", "These are the figures of the magnetic order that is given, and can change much with that order. The plasma energy and colour can be far off if the moments are false.", "The lowest plasmon is taken as the first energy at which ε₁ rises through zero with an ε₂ under 2, or under 5 if that zero is sharp. The strongest peak of energy loss can lie far higher. Over 8 eV ε₁ often grazes zero, so the plasmon can be many eV wide, and another zero could have counted. Its energy hasn't been tested against measurement.", "The remaining notes are on the crystal's structure and ground state.", "r²SCAN puts the magnetic metals Cr, Fe and Co too low in energy beside many of their compounds, so one that has been made can seem unstable, most of all where that element is among its competing phases.", "r²SCAN can give a metal moments that are too large, or that the real one lacks, and can choose the wrong order."], "values": {"unscreened_plasma_energy_of_free_electrons_eV": 3.43, "least_unscreened_plasma_energy_over_polarisations_eV": 3.31, "polarisation_of_plasmon_and_onset": "none, as they are those of the mean ε", "lowest_plasmon_eV": 13.67, "interband_onset_eV": null, "reflectance_percent": {"450 nm": 48, "550 nm": 53, "633 nm": 53, "650 nm": 53}, "permittivity_at_633_nm": {"ε1": 2.9, "ε2": 21}, "interband_ε2": {"0.5 eV": 56, "0.75 eV": 39, "1 eV": 39, "1.25 eV": 37, "1.5 eV": 25, "2 eV": 21, "3 eV": 15, "5 eV": 9.3}, "colour_CIELAB": {"L*": 78, "a*": -1, "b*": 4, "C*": 4}, "sunlight_absorbed_by_an_opaque_piece_percent": 43, "daylight_through_a_10_nm_film_percent": 22, "width_of_hyperbolic_range_eV": 0.0, "absorption_of_a_small_sphere_in_water_um2_per_um3": {"400 to 700 nm": 13, "700 to 1350 nm": 4.7}, "mean_interband_ε2_from_800_to_2500_nm": 38}, "structure": {"cell": {"a": 4.219, "c": 3.071}, "sites": [["Rh", "2e", 0, 0.5, 0.5], ["Cr", "1a", 0, 0, 0], ["Ga", "1c", 0.5, 0.5, 0]], "relaxed_in": "r²SCAN", "starting_structure": "a calculated one from the Open Quantum Materials Database"}, "ground_state": {"method": "r²SCAN", "program": "dft", "energy_above_hull_meV_per_atom": 9, "magnetic_order": "antiferromagnetic"}, "notes_on_the_results": {"notes": ["The free electrons' plasma energy is 3.43 eV (3.3 across c and 3.7 along c). The mean ε₁ first rises through zero at 0.76 eV, but with an ε₂ of 41 that is too damped to count as a plasmon. The lowest zero that is sharp, or has little loss, is the plasmon at 13.67 eV.", "The mean ε₂ of the transitions between bands is already over 1 at 0.3 eV, the lowest energy that is looked at, so no onset is given. A clear window, in which it stays under 1 just above the plasmon, is looked for only where the plasmon lies under 5 eV.", "At 633 nm, by axis, ε is 5.0 + 22i across c and −1.2 + 19i along c.", "The absorption of a small sphere of it in water has no strong, clear peak between 0.5 and 5 eV, but rises to 58 μm² per μm³ by 5 eV. The sphere's plasmon needs ε₁ near −3.5 and a small ε₂.", "From 5.23 eV to 5.79 eV, ε₁ is negative for one polarisation and positive for another, and that is the widest of several such stretches. But to count as hyperbolic it has to be larger in size than ε₂ in both, and no such range is 0.05 eV wide. Within that stretch it comes nearest at 5.66 eV, where ε is −2.2 + 8.7i across c and 2.7 + 10i along c.", "The remaining notes are on the crystal's structure and ground state.", "The crystal lies 9 meV per atom above another structure of this formula, one from the Materials Project in space group Fm-3m."]}, "run_times": {"this_property": ["r²SCAN single point with independent-particle optics (8 atoms, 864 k-points, 127 bands, k·p interpolation between the k-points, spin-polarised): 7.9 min on 4 vCPUs (Intel Xeon)."]}}